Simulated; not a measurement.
{"formula": "CsHSO4", "space_group": "P2_1/c", "property": "infrared spectrum", "method": {"name": "r²SCAN, from the harmonic vibrations at Γ and the Born charges", "program": "dft", "known_error": "In our tests of r²SCAN on 200 measured infrared and Raman lines of 41 crystals, half of the frequencies were within 1.6% and nine in ten within 7%, soft ones worst, but no intensity was compared with a measurement."}, "notes": ["By symmetry, the optical modes are 21Ag + 21Bg, seen in Raman spectra alone; and 20Au + 19Bu, seen in infrared spectra alone.", "Only a few kinds of bond are examined in naming a mode's motion, so it may also stretch others.", "The lines are at their harmonic, transverse frequencies. Stability away from Γ wasn't calculated. Intensities are areas, averaged over directions and for a mole of the formula as it's written. A relative one has the largest as 100, and is null where symmetry forbids the line. Brackets give the direction of the field that is absorbed. Only the main shares of the kinetic energy are given.", "The remaining notes are on the crystal's structure and ground state.", "The gap in r²SCAN is typically 20 to 30% too narrow, by our tests."], "caution": "Some of these results are doubtful; see the notes after them.", "structure": {"cell": {"a": 8.195, "b": 5.792, "c": 11.084, "beta": 119.07}, "sites": [["Cs", "4e", 0.2143, 0.2417, 0.3464], ["H", "4e", 0.5335, 0.0096, 0.7832], ["S", "4e", 0.2555, 0.7336, 0.1019], ["O", "4e", 0.1083, 0.7376, 0.96], ["O", "4e", 0.1965, 0.7463, 0.206], ["O", "4e", 0.3717, 0.5388, 0.6167], ["O", "4e", 0.3869, 0.5397, 0.1292]], "relaxed_in": "r²SCAN", "starting_structure": "a measured one from the Crystallography Open Database"}, "values": {"infrared_active_lines": 39, "strongest_line_cm-1": 2884, "its_intensity_km_per_mol": 2580, "total_intensity_km_per_mol": 6276, "highest_polar_longitudinal_frequency_cm-1": 2969, "lines": [{"frequency_cm-1": 35, "symmetry": "Bg", "relative_intensity": null, "raman_active": true, "kinetic_energy": "Cs 73%, O 19%"}, {"frequency_cm-1": 35, "symmetry": "Bu (⊥ b)", "relative_intensity": 0, "raman_active": false, "kinetic_energy": "O 54%, Cs 45%"}, {"frequency_cm-1": 40, "symmetry": "Bg", "relative_intensity": null, "raman_active": true, "kinetic_energy": "Cs 56%, O 31%"}, {"frequency_cm-1": 42, "symmetry": "Ag", "relative_intensity": null, "raman_active": true, "kinetic_energy": "Cs 67%, O 26%"}, {"frequency_cm-1": 47, "symmetry": "Ag", "relative_intensity": null, "raman_active": true, "kinetic_energy": "Cs 91%"}, {"frequency_cm-1": 50, "symmetry": "Au (∥ b)", "relative_intensity": 0, "raman_active": false, "kinetic_energy": "Cs 83%"}, {"frequency_cm-1": 52, "symmetry": "Bg", "relative_intensity": null, "raman_active": true, "kinetic_energy": "Cs 85%"}, {"frequency_cm-1": 52, "symmetry": "Ag", "relative_intensity": null, "raman_active": true, "kinetic_energy": "O 53%, Cs 25%, S 22%", "motion": "shifts HSO₄ groups"}, {"frequency_cm-1": 60, "symmetry": "Ag", "relative_intensity": null, "raman_active": true, "kinetic_energy": "O 50%, Cs 33%, S 16%"}, {"frequency_cm-1": 60, "symmetry": "Bg", "relative_intensity": null, "raman_active": true, "kinetic_energy": "O 89%", "motion": "turns HSO₄ groups"}, {"frequency_cm-1": 60, "symmetry": "Au (∥ b)", "relative_intensity": 0, "raman_active": false, "kinetic_energy": "O 44%, Cs 44%"}, {"frequency_cm-1": 65, "symmetry": "Au (∥ b)", "relative_intensity": 0, "raman_active": false, "kinetic_energy": "Cs 75%, O 20%"}, {"frequency_cm-1": 67, "symmetry": "Bu (⊥ b)", "relative_intensity": 0, "raman_active": false, "kinetic_energy": "O 58%, Cs 28%"}, {"frequency_cm-1": 69, "symmetry": "Ag", "relative_intensity": null, "raman_active": true, "kinetic_energy": "Cs 67%, O 27%"}, {"frequency_cm-1": 72, "symmetry": "Bu (⊥ b)", "relative_intensity": 0, "raman_active": false, "kinetic_energy": "Cs 52%, O 46%"}, {"frequency_cm-1": 72, "symmetry": "Au (∥ b)", "relative_intensity": 0, "raman_active": false, "kinetic_energy": "O 85%", "motion": "turns HSO₄ groups"}, {"frequency_cm-1": 78, "symmetry": "Bg", "relative_intensity": null, "raman_active": true, "kinetic_energy": "O 42%, Cs 38%, S 19%", "motion": "shifts HSO₄ groups"}, {"frequency_cm-1": 84, "symmetry": "Ag", "relative_intensity": null, "raman_active": true, "kinetic_energy": "O 84%", "motion": "turns HSO₄ groups"}, {"frequency_cm-1": 84, "symmetry": "Au (∥ b)", "relative_intensity": 0, "raman_active": false, "kinetic_energy": "O 67%, S 23%", "motion": "shifts HSO₄ groups"}, {"frequency_cm-1": 86, "symmetry": "Bu (⊥ b)", "relative_intensity": 1, "raman_active": false, "kinetic_energy": "O 43%, Cs 38%, S 19%", "motion": "shifts HSO₄ groups"}, {"frequency_cm-1": 93, "symmetry": "Bg", "relative_intensity": null, "raman_active": true, "kinetic_energy": "O 61%, S 29%", "motion": "shifts HSO₄ groups"}, {"frequency_cm-1": 95, "symmetry": "Bu (⊥ b)", "relative_intensity": 0, "raman_active": false, "kinetic_energy": "O 62%, S 26%", "motion": "shifts HSO₄ groups"}, {"frequency_cm-1": 99, "symmetry": "Ag", "relative_intensity": null, "raman_active": true, "kinetic_energy": "O 92%", "motion": "turns HSO₄ groups"}, {"frequency_cm-1": 101, "symmetry": "Bg", "relative_intensity": null, "raman_active": true, "kinetic_energy": "O 65%, Cs 21%"}, {"frequency_cm-1": 104, "symmetry": "Au (∥ b)", "relative_intensity": 0, "raman_active": false, "kinetic_energy": "O 81%", "motion": "turns HSO₄ groups"}, {"frequency_cm-1": 107, "symmetry": "Bu (⊥ b)", "relative_intensity": 0, "raman_active": false, "kinetic_energy": "O 81%", "motion": "turns HSO₄ groups"}, {"frequency_cm-1": 109, "symmetry": "Au (∥ b)", "relative_intensity": 0, "raman_active": false, "kinetic_energy": "O 78%"}, {"frequency_cm-1": 111, "symmetry": "Ag", "relative_intensity": null, "raman_active": true, "kinetic_energy": "O 74%, S 18%"}, {"frequency_cm-1": 114, "symmetry": "Bg", "relative_intensity": null, "raman_active": true, "kinetic_energy": "O 78%", "motion": "turns HSO₄ groups"}, {"frequency_cm-1": 205, "symmetry": "Ag", "relative_intensity": null, "raman_active": true, "kinetic_energy": "O 76%, S 22%", "motion": "shifts HSO₄ groups"}, {"frequency_cm-1": 205, "symmetry": "Au (∥ b)", "relative_intensity": 2, "raman_active": false, "kinetic_energy": "O 75%, S 22%", "motion": "shifts HSO₄ groups"}, {"frequency_cm-1": 218, "symmetry": "Bu (⊥ b)", "relative_intensity": 1, "raman_active": false, "kinetic_energy": "O 99%", "motion": "turns HSO₄ groups"}, {"frequency_cm-1": 221, "symmetry": "Bg", "relative_intensity": null, "raman_active": true, "kinetic_energy": "O 98%", "motion": "turns HSO₄ groups"}, {"frequency_cm-1": 406, "symmetry": "Bg", "relative_intensity": null, "raman_active": true, "kinetic_energy": "O 97%", "motion": "bends HSO₄ groups"}, {"frequency_cm-1": 408, "symmetry": "Bu (⊥ b)", "relative_intensity": 0, "raman_active": false, "kinetic_energy": "O 97%", "motion": "bends HSO₄ groups"}, {"frequency_cm-1": 413, "symmetry": "Ag", "relative_intensity": null, "raman_active": true, "kinetic_energy": "O 99%", "motion": "bends HSO₄ groups"}, {"frequency_cm-1": 415, "symmetry": "Au (∥ b)", "relative_intensity": 0, "raman_active": false, "kinetic_energy": "O 98%", "motion": "bends HSO₄ groups"}, {"frequency_cm-1": 422, "symmetry": "Ag", "relative_intensity": null, "raman_active": true, "kinetic_energy": "O 96%", "motion": "bends HSO₄ groups"}, {"frequency_cm-1": 423, "symmetry": "Au (∥ b)", "relative_intensity": 0, "raman_active": false, "kinetic_energy": "O 95%", "motion": "bends HSO₄ groups"}, {"frequency_cm-1": 475, "symmetry": "Bu (⊥ b)", "relative_intensity": 2, "raman_active": false, "kinetic_energy": "O 93%", "motion": "bends HSO₄ groups"}, {"frequency_cm-1": 479, "symmetry": "Bg", "relative_intensity": null, "raman_active": true, "kinetic_energy": "O 93%", "motion": "bends HSO₄ groups"}, {"frequency_cm-1": 560, "symmetry": "Bu (⊥ b)", "relative_intensity": 3, "raman_active": false, "kinetic_energy": "O 76%, S 21%", "motion": "bends HSO₄ groups"}, {"frequency_cm-1": 564, "symmetry": "Au (∥ b)", "relative_intensity": 5, "raman_active": false, "kinetic_energy": "O 75%, S 23%", "motion": "bends HSO₄ groups"}, {"frequency_cm-1": 567, "symmetry": "Ag", "relative_intensity": null, "raman_active": true, "kinetic_energy": "O 76%, S 23%", "motion": "bends HSO₄ groups"}, {"frequency_cm-1": 568, "symmetry": "Bg", "relative_intensity": null, "raman_active": true, "kinetic_energy": "O 78%, S 20%", "motion": "bends HSO₄ groups"}, {"frequency_cm-1": 574, "symmetry": "Au (∥ b)", "relative_intensity": 0, "raman_active": false, "kinetic_energy": "O 76%, S 23%", "motion": "bends HSO₄ groups"}, {"frequency_cm-1": 576, "symmetry": "Bu (⊥ b)", "relative_intensity": 1, "raman_active": false, "kinetic_energy": "O 78%, S 20%", "motion": "bends HSO₄ groups"}, {"frequency_cm-1": 577, "symmetry": "Bg", "relative_intensity": null, "raman_active": true, "kinetic_energy": "O 79%, S 19%", "motion": "bends HSO₄ groups"}, {"frequency_cm-1": 579, "symmetry": "Ag", "relative_intensity": null, "raman_active": true, "kinetic_energy": "O 77%, S 22%", "motion": "bends HSO₄ groups"}, {"frequency_cm-1": 592, "symmetry": "Bu (⊥ b)", "relative_intensity": 1, "raman_active": false, "kinetic_energy": "O 78%, S 22%", "motion": "bends HSO₄ groups"}, {"frequency_cm-1": 595, "symmetry": "Bg", "relative_intensity": null, "raman_active": true, "kinetic_energy": "O 78%, S 21%", "motion": "bends HSO₄ groups"}, {"frequency_cm-1": 611, "symmetry": "Ag", "relative_intensity": null, "raman_active": true, "kinetic_energy": "O 82%, S 16%", "motion": "bends HSO₄ groups"}, {"frequency_cm-1": 617, "symmetry": "Au (∥ b)", "relative_intensity": 0, "raman_active": false, "kinetic_energy": "O 83%", "motion": "bends HSO₄ groups"}, {"frequency_cm-1": 836, "symmetry": "Bu (⊥ b)", "relative_intensity": 4, "raman_active": false, "kinetic_energy": "O 70%, S 29%", "motion": "stretches S–O"}, {"frequency_cm-1": 836, "symmetry": "Au (∥ b)", "relative_intensity": 13, "raman_active": false, "kinetic_energy": "O 67%, S 33%", "motion": "stretches S–O"}, {"frequency_cm-1": 842, "symmetry": "Ag", "relative_intensity": null, "raman_active": true, "kinetic_energy": "O 67%, S 33%", "motion": "stretches S–O"}, {"frequency_cm-1": 842, "symmetry": "Bg", "relative_intensity": null, "raman_active": true, "kinetic_energy": "O 70%, S 29%", "motion": "stretches S–O"}, {"frequency_cm-1": 887, "symmetry": "Ag", "relative_intensity": null, "raman_active": true, "kinetic_energy": "H 97%", "motion": "bends HSO₄ groups"}, {"frequency_cm-1": 888, "symmetry": "Au (∥ b)", "relative_intensity": 2, "raman_active": false, "kinetic_energy": "H 97%", "motion": "bends HSO₄ groups"}, {"frequency_cm-1": 938, "symmetry": "Bg", "relative_intensity": null, "raman_active": true, "kinetic_energy": "H 96%", "motion": "bends HSO₄ groups"}, {"frequency_cm-1": 939, "symmetry": "Bu (⊥ b)", "relative_intensity": 4, "raman_active": false, "kinetic_energy": "H 96%", "motion": "bends HSO₄ groups"}, {"frequency_cm-1": 998, "symmetry": "Au (∥ b)", "relative_intensity": 13, "raman_active": false, "kinetic_energy": "O 85%", "motion": "stretches S–O"}, {"frequency_cm-1": 1000, "symmetry": "Ag", "relative_intensity": null, "raman_active": true, "kinetic_energy": "O 85%", "motion": "stretches S–O"}, {"frequency_cm-1": 1048, "symmetry": "Bu (⊥ b)", "relative_intensity": 0, "raman_active": false, "kinetic_energy": "O 80%, S 20%", "motion": "stretches S–O symmetrically"}, {"frequency_cm-1": 1050, "symmetry": "Bg", "relative_intensity": null, "raman_active": true, "kinetic_energy": "O 79%, S 21%", "motion": "stretches S–O symmetrically"}, {"frequency_cm-1": 1156, "symmetry": "Bu (⊥ b)", "relative_intensity": 27, "raman_active": false, "kinetic_energy": "O 59%, S 41%", "motion": "stretches S–O antisymmetrically"}, {"frequency_cm-1": 1167, "symmetry": "Bg", "relative_intensity": null, "raman_active": true, "kinetic_energy": "O 57%, S 42%", "motion": "stretches S–O antisymmetrically"}, {"frequency_cm-1": 1178, "symmetry": "Au (∥ b)", "relative_intensity": 3, "raman_active": false, "kinetic_energy": "O 59%, S 40%", "motion": "stretches S–O antisymmetrically"}, {"frequency_cm-1": 1183, "symmetry": "Ag", "relative_intensity": null, "raman_active": true, "kinetic_energy": "O 58%, S 41%", "motion": "stretches S–O antisymmetrically"}, {"frequency_cm-1": 1248, "symmetry": "Bu (⊥ b)", "relative_intensity": 24, "raman_active": false, "kinetic_energy": "O 52%, S 36%", "motion": "stretches S–O antisymmetrically"}, {"frequency_cm-1": 1260, "symmetry": "Bg", "relative_intensity": null, "raman_active": true, "kinetic_energy": "O 52%, S 36%", "motion": "stretches S–O antisymmetrically"}, {"frequency_cm-1": 1261, "symmetry": "Ag", "relative_intensity": null, "raman_active": true, "kinetic_energy": "O 53%, S 40%", "motion": "stretches S–O antisymmetrically"}, {"frequency_cm-1": 1297, "symmetry": "Au (∥ b)", "relative_intensity": 0, "raman_active": false, "kinetic_energy": "O 45%, S 32%, H 22%", "motion": "stretches S–O antisymmetrically"}, {"frequency_cm-1": 1350, "symmetry": "Ag", "relative_intensity": null, "raman_active": true, "kinetic_energy": "H 86%", "motion": "bends HSO₄ groups"}, {"frequency_cm-1": 1357, "symmetry": "Au (∥ b)", "relative_intensity": 2, "raman_active": false, "kinetic_energy": "H 71%", "motion": "bends HSO₄ groups"}, {"frequency_cm-1": 1409, "symmetry": "Bg", "relative_intensity": null, "raman_active": true, "kinetic_energy": "H 80%", "motion": "bends HSO₄ groups"}, {"frequency_cm-1": 1410, "symmetry": "Bu (⊥ b)", "relative_intensity": 4, "raman_active": false, "kinetic_energy": "H 82%", "motion": "bends HSO₄ groups"}, {"frequency_cm-1": 2788, "symmetry": "Au (∥ b)", "relative_intensity": 25, "raman_active": false, "kinetic_energy": "H 92%", "motion": "stretches O–H"}, {"frequency_cm-1": 2790, "symmetry": "Ag", "relative_intensity": null, "raman_active": true, "kinetic_energy": "H 92%", "motion": "stretches O–H"}, {"frequency_cm-1": 2884, "symmetry": "Bu (⊥ b)", "relative_intensity": 100, "raman_active": false, "kinetic_energy": "H 93%", "motion": "stretches O–H"}, {"frequency_cm-1": 2911, "symmetry": "Bg", "relative_intensity": null, "raman_active": true, "kinetic_energy": "H 93%", "motion": "stretches O–H"}]}, "ground_state": {"method": "r²SCAN", "program": "dft", "energy_above_hull_meV_per_atom": 0, "magnetic_order": "none"}, "notes_on_the_results": {"notes": ["The Born charges, as means over directions and each element's atoms, are 1.36 for Cs, 0.79 for H, 3.36 for S and −1.38 for O. A line's dipole needn't follow from the mean Born charges, since their principal values run from 0.17 to 1.83 for H and from −2.40 to −0.80 for O.", "A proton lies in a short hydrogen bond, which harmonic vibrations describe poorly."]}, "run_times": {"this_property": ["r²SCAN DFPT Γ-point phonons, permittivity and Born charges with their ground state (28 atoms, 24 k-points, further k-points of its own for the field's response): 1.8 min on 16 vCPUs (Intel Xeon)."]}}